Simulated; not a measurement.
{"material": "amorphous Zn₀.₉Mg₀.₁O₁ on GaN", "family": "amorphous insulators on GaN and silicon carbide", "design": {"channel": "GaN", "host": "Zn", "guest": "Mg", "share": 0.1, "nitrogen": 0}, "what": "one periodic stack of amorphous Zn₀.₉Mg₀.₁O₁ and GaN(0001), with two interfaces", "formula": "Ga120Mg7Zn66H18N120O82", "method": "Quenched from the melt with the learned potential PET-MAD, and partly relaxed in r²SCAN with the channel's inner planes held. The barriers use this stack's line-up, HSE06 edges for the channel, and dielectric-dependent PBE0 edges for the vibrating glass. The channel is two mirrored halves, whose backs are capped with hydrogen and face each other across a gap.", "check_against_measurements": {"summary": "Barriers for holes were compared with 18 photoemission values from three groups, mostly of simple oxides on GaN. A change of insulator within one group's values was 0.63 eV off, against 1.03 eV for predicting no change, but among the metal oxides alone it was hardly better than predicting no change. Barriers for electrons failed the same check (1.6 eV off, no better than no change), and oxynitrides, the interface's own dipole and the other properties are unchecked.", "properties": {"barrier for holes": {"bar": "missed, with an error in a change of 0.63 eV, where 0.5 was allowed and predicting no change gives 1.03", "least_change_taken_as_resolved": "0.65 eV"}}, "failed": {"barrier for electrons": "an error in a change of 1.63 eV, against a bar of 0.50 and 1.60 for predicting no change"}}, "known_limit": "Against 12 measured cases on GaN and SiC, ten of this method's conduction edges were within about 0.8 eV, as often high as low. MgO's was about 3 eV too low, and that of an oxide of Al and Ti 1.5 eV too high. So a change in the barrier for electrons between insulators was no better than predicting none.", "caveats": ["By our own rule, a cell is partly crystallised if its cations' strongest Bragg peak is over half a perfect crystal's. Glassy ones have 0.15 to 0.4 of it, and some lie between.", "The hybrid's gaps of these glasses can miss those of real films by about 2 eV either way. Silica's is 9.9 eV against a measured 8.9 (Afanas'ev and Stesmans, 2000), and MgO's barriers on GaN are 2.3 eV for holes and 0.1 for electrons, against a measured 1.2 and 2.8 (Supardan and colleagues, 2019)."], "against_photoemission": "This very pair wasn't compared. In the check's ZnO on GaN, the barrier for holes is 0.71 eV below one group's measured value. This design may miss by another amount.", "quench_ps": 15.3, "partly_crystallised": false, "strongest_bragg_peak_of_the_cations": 0.415, "barriers_ev": {"electrons": -0.451, "holes": 0.359}, "r2scan_gap_at_one_k_point_ev": 1.836, "largest_force_left_ev_angstrom": 0.025, "structure_from_learned_potential": {"lattice_angstrom": [[9.567, 5.524, 0.0], [-9.567, 5.524, 0.0], [0.0, 0.0, 49.02]], "sites_fractional": [["Ga", 0.0061, 0.5093, 0.5728], ["Ga", 0.1721, 0.8409, 0.5709], ["Ga", 0.0056, 0.0039, 0.5733], ["Ga", 0.1723, 0.341, 0.5724], ["Ga", 0.3379, 0.6695, 0.5711], ["Ga", 0.3349, 0.1715, 0.5726], ["Ga", 0.5086, 0.5063, 0.5721], ["Ga", 0.672, 0.8399, 0.5728], ["Ga", 0.5053, 0.0042, 0.5709], ["Ga", 0.6706, 0.3363, 0.5728], ["Ga", 0.8373, 0.671, 0.5726], ["Ga", 0.8401, 0.1718, 0.5718], ["N", 0.1717, 0.6728, 0.5589], ["N", 0.3388, 0.0071, 0.5587], ["N", 0.1686, 0.1718, 0.5596], ["N", 0.3397, 0.5034, 0.559], ["N", 0.5046, 0.8367, 0.5588], ["N", 0.5043, 0.3364, 0.5596], ["N", 0.6731, 0.6738, 0.5592], ["N", 0.8396, 0.0046, 0.5595], ["N", 0.673, 0.1719, 0.5591], ["N", 0.8366, 0.5036, 0.5598], ["N", 0.003, 0.8373, 0.5592], ["N", 0.0057, 0.3416, 0.5596], ["Ga", 0.1671, 0.6671, 0.5192], ["Ga", 0.3341, 0.0012, 0.5192], ["Ga", 0.1667, 0.1671, 0.5197], ["Ga", 0.3341, 0.5, 0.5193], ["Ga", 0.5009, 0.8336, 0.5192], ["Ga", 0.5006, 0.3336, 0.5197], ["Ga", 0.6675, 0.6677, 0.5195], ["Ga", 0.8342, 0.0003, 0.5197], ["Ga", 0.6677, 0.1677, 0.5194], ["Ga", 0.8336, 0.5003, 0.5197], ["Ga", 0.9999, 0.8339, 0.5195], ["Ga", 0.0009, 0.3346, 0.5196], ["N", 0.0, 0.5, 0.5063], ["N", 0.1667, 0.8333, 0.5063], ["N", 0.0, 0.0, 0.5063], ["N", 0.1667, 0.3333, 0.5063], ["N", 0.3333, 0.6667, 0.5063], ["N", 0.3333, 0.1667, 0.5063], ["N", 0.5, 0.5, 0.5063], ["N", 0.6667, 0.8333, 0.5063], ["N", 0.5, 0.0, 0.5063], ["N", 0.6667, 0.3333, 0.5063], ["N", 0.8333, 0.6667, 0.5063], ["N", 0.8333, 0.1667, 0.5063], ["Ga", 0.0, 0.5, 0.4664], ["Ga", 0.1667, 0.8333, 0.4664], ["Ga", 0.0, 0.0, 0.4664], ["Ga", 0.1667, 0.3333, 0.4664], ["Ga", 0.3333, 0.6667, 0.4664], ["Ga", 0.3333, 0.1667, 0.4664], ["Ga", 0.5, 0.5, 0.4664], ["Ga", 0.6667, 0.8333, 0.4664], ["Ga", 0.5, 0.0, 0.4664], ["Ga", 0.6667, 0.3333, 0.4664], ["Ga", 0.8333, 0.6667, 0.4664], ["Ga", 0.8333, 0.1667, 0.4664], ["N", 0.1667, 0.6667, 0.4533], ["N", 0.3333, 1.0, 0.4533], ["N", 0.1667, 0.1667, 0.4533], ["N", 0.3333, 0.5, 0.4533], ["N", 0.5, 0.8333, 0.4533], ["N", 0.5, 0.3333, 0.4533], ["N", 0.6667, 0.6667, 0.4533], ["N", 0.8333, 1.0, 0.4533], ["N", 0.6667, 0.1667, 0.4533], ["N", 0.8333, 0.5, 0.4533], ["N", 0.0, 0.8333, 0.4533], ["N", 1.0, 0.3333, 0.4533], ["Ga", 0.1667, 0.6667, 0.4134], ["Ga", 0.3333, 1.0, 0.4134], ["Ga", 0.1667, 0.1667, 0.4134], ["Ga", 0.3333, 0.5, 0.4134], ["Ga", 0.5, 0.8333, 0.4134], ["Ga", 0.5, 0.3333, 0.4134], ["Ga", 0.6667, 0.6667, 0.4134], ["Ga", 0.8333, 1.0, 0.4134], ["Ga", 0.6667, 0.1667, 0.4134], ["Ga", 0.8333, 0.5, 0.4134], ["Ga", 0.0, 0.8333, 0.4134], ["Ga", 1.0, 0.3333, 0.4134], ["N", 0.0, 0.5, 0.4004], ["N", 0.1667, 0.8333, 0.4004], ["N", 0.0, 0.0, 0.4004], ["N", 0.1667, 0.3333, 0.4004], ["N", 0.3333, 0.6667, 0.4004], ["N", 0.3333, 0.1667, 0.4004], ["N", 0.5, 0.5, 0.4004], ["N", 0.6667, 0.8333, 0.4004], ["N", 0.5, 0.0, 0.4004], ["N", 0.6667, 0.3333, 0.4004], ["N", 0.8333, 0.6667, 0.4004], ["N", 0.8333, 0.1667, 0.4004], ["Ga", 0.0, 0.5, 0.3604], ["Ga", 0.1667, 0.8333, 0.3604], ["Ga", 0.0, 0.0, 0.3604], ["Ga", 0.1667, 0.3333, 0.3604], ["Ga", 0.3333, 0.6667, 0.3604], ["Ga", 0.3333, 0.1667, 0.3604], ["Ga", 0.5, 0.5, 0.3604], ["Ga", 0.6667, 0.8333, 0.3604], ["Ga", 0.5, 0.0, 0.3604], ["Ga", 0.6667, 0.3333, 0.3604], ["Ga", 0.8333, 0.6667, 0.3604], ["Ga", 0.8333, 0.1667, 0.3604], ["N", 0.1667, 0.6667, 0.3474], ["N", 0.3333, 1.0, 0.3474], ["N", 0.1667, 0.1667, 0.3474], ["N", 0.3333, 0.5, 0.3474], ["N", 0.5, 0.8333, 0.3474], ["N", 0.5, 0.3333, 0.3474], ["N", 0.6667, 0.6667, 0.3474], ["N", 0.8333, 1.0, 0.3474], ["N", 0.6667, 0.1667, 0.3474], ["N", 0.8333, 0.5, 0.3474], ["N", 0.0, 0.8333, 0.3474], ["N", 1.0, 0.3333, 0.3474], ["H", 0.3333, 1.0, 0.3266], ["H", 0.1667, 0.1667, 0.3266], ["H", 0.3333, 0.5, 0.3266], ["H", 0.5, 0.8333, 0.3266], ["H", 0.6667, 0.6667, 0.3266], ["H", 0.6667, 0.1667, 0.3266], ["H", 0.8333, 0.5, 0.3266], ["H", 0.0, 0.8333, 0.3266], ["H", 1.0, 0.3333, 0.3266], ["Ga", 0.0015, 0.5013, 0.002], ["Ga", 0.1675, 0.8341, 0.9986], ["Ga", 0.9951, 1.0, 0.0002], ["Ga", 0.163, 0.334, 0.0009], ["Ga", 0.3314, 0.6673, 0.9998], ["Ga", 0.3264, 0.1639, 0.9985], ["Ga", 0.4964, 0.4952, 0.9999], ["Ga", 0.6637, 0.831, 0.0006], ["Ga", 0.5, 0.001, 0.9986], ["Ga", 0.6637, 0.331, 0.0012], ["Ga", 0.8323, 0.6636, 0.0003], ["Ga", 0.8312, 0.1685, 0.002], ["N", 0.168, 0.6705, 0.0134], ["N", 0.3321, 0.0008, 0.0119], ["N", 0.1629, 0.1656, 0.0127], ["N", 0.3325, 0.5008, 0.0128], ["N", 0.498, 0.8335, 0.0127], ["N", 0.4935, 0.3285, 0.0129], ["N", 0.6644, 0.6632, 0.0126], ["N", 0.8296, 0.9981, 0.0135], ["N", 0.6623, 0.1645, 0.0139], ["N", 0.8318, 0.4988, 0.0137], ["N", 0.9994, 0.8335, 0.0121], ["N", 0.999, 0.3341, 0.0145], ["Ga", 0.1674, 0.6679, 0.0531], ["Ga", 0.3335, 0.0003, 0.0522], ["Ga", 0.1667, 0.1665, 0.0528], ["Ga", 0.3335, 0.5005, 0.0529], ["Ga", 0.4997, 0.8338, 0.0527], ["Ga", 0.4987, 0.3324, 0.0528], ["Ga", 0.6664, 0.6661, 0.0528], ["Ga", 0.8331, 0.9996, 0.0532], ["Ga", 0.6656, 0.1659, 0.0532], ["Ga", 0.8331, 0.4998, 0.0533], ["Ga", 0.0005, 0.8334, 0.0525], ["Ga", 0.0001, 0.3335, 0.0537], ["N", 0.0, 0.5, 0.066], ["N", 0.1667, 0.8333, 0.066], ["N", 0.0, 0.0, 0.066], ["N", 0.1667, 0.3333, 0.066], ["N", 0.3333, 0.6667, 0.066], ["N", 0.3333, 0.1667, 0.066], ["N", 0.5, 0.5, 0.066], ["N", 0.6667, 0.8333, 0.066], ["N", 0.5, 0.0, 0.066], ["N", 0.6667, 0.3333, 0.066], ["N", 0.8333, 0.6667, 0.066], ["N", 0.8333, 0.1667, 0.066], ["Ga", 0.0, 0.5, 0.106], ["Ga", 0.1667, 0.8333, 0.106], ["Ga", 0.0, 0.0, 0.106], ["Ga", 0.1667, 0.3333, 0.106], ["Ga", 0.3333, 0.6667, 0.106], ["Ga", 0.3333, 0.1667, 0.106], ["Ga", 0.5, 0.5, 0.106], ["Ga", 0.6667, 0.8333, 0.106], ["Ga", 0.5, 0.0, 0.106], ["Ga", 0.6667, 0.3333, 0.106], ["Ga", 0.8333, 0.6667, 0.106], ["Ga", 0.8333, 0.1667, 0.106], ["N", 0.1667, 0.6667, 0.119], ["N", 0.3333, 1.0, 0.119], ["N", 0.1667, 0.1667, 0.119], ["N", 0.3333, 0.5, 0.119], ["N", 0.5, 0.8333, 0.119], ["N", 0.5, 0.3333, 0.119], ["N", 0.6667, 0.6667, 0.119], ["N", 0.8333, 1.0, 0.119], ["N", 0.6667, 0.1667, 0.119], ["N", 0.8333, 0.5, 0.119], ["N", 0.0, 0.8333, 0.119], ["N", 1.0, 0.3333, 0.119], ["Ga", 0.1667, 0.6667, 0.1589], ["Ga", 0.3333, 1.0, 0.1589], ["Ga", 0.1667, 0.1667, 0.1589], ["Ga", 0.3333, 0.5, 0.1589], ["Ga", 0.5, 0.8333, 0.1589], ["Ga", 0.5, 0.3333, 0.1589], ["Ga", 0.6667, 0.6667, 0.1589], ["Ga", 0.8333, 1.0, 0.1589], ["Ga", 0.6667, 0.1667, 0.1589], ["Ga", 0.8333, 0.5, 0.1589], ["Ga", 0.0, 0.8333, 0.1589], ["Ga", 1.0, 0.3333, 0.1589], ["N", 0.0, 0.5, 0.172], ["N", 0.1667, 0.8333, 0.172], ["N", 0.0, 0.0, 0.172], ["N", 0.1667, 0.3333, 0.172], ["N", 0.3333, 0.6667, 0.172], ["N", 0.3333, 0.1667, 0.172], ["N", 0.5, 0.5, 0.172], ["N", 0.6667, 0.8333, 0.172], ["N", 0.5, 0.0, 0.172], ["N", 0.6667, 0.3333, 0.172], ["N", 0.8333, 0.6667, 0.172], ["N", 0.8333, 0.1667, 0.172], ["Ga", 0.0, 0.5, 0.2119], ["Ga", 0.1667, 0.8333, 0.2119], ["Ga", 0.0, 0.0, 0.2119], ["Ga", 0.1667, 0.3333, 0.2119], ["Ga", 0.3333, 0.6667, 0.2119], ["Ga", 0.3333, 0.1667, 0.2119], ["Ga", 0.5, 0.5, 0.2119], ["Ga", 0.6667, 0.8333, 0.2119], ["Ga", 0.5, 0.0, 0.2119], ["Ga", 0.6667, 0.3333, 0.2119], ["Ga", 0.8333, 0.6667, 0.2119], ["Ga", 0.8333, 0.1667, 0.2119], ["N", 0.1667, 0.6667, 0.225], ["N", 0.3333, 1.0, 0.225], ["N", 0.1667, 0.1667, 0.225], ["N", 0.3333, 0.5, 0.225], ["N", 0.5, 0.8333, 0.225], ["N", 0.5, 0.3333, 0.225], ["N", 0.6667, 0.6667, 0.225], ["N", 0.8333, 1.0, 0.225], ["N", 0.6667, 0.1667, 0.225], ["N", 0.8333, 0.5, 0.225], ["N", 0.0, 0.8333, 0.225], ["N", 1.0, 0.3333, 0.225], ["H", 0.3333, 1.0, 0.2458], ["H", 0.1667, 0.1667, 0.2458], ["H", 0.3333, 0.5, 0.2458], ["H", 0.5, 0.8333, 0.2458], ["H", 0.6667, 0.6667, 0.2458], ["H", 0.6667, 0.1667, 0.2458], ["H", 0.8333, 0.5, 0.2458], ["H", 0.0, 0.8333, 0.2458], ["H", 1.0, 0.3333, 0.2458], ["Zn", 0.9299, 0.7925, 0.8361], ["O", 0.531, 0.8726, 0.6975], ["Zn", 0.6759, 0.1642, 0.626], ["Zn", 0.8649, 0.2097, 0.6748], ["O", 0.661, 0.8236, 0.9624], ["Mg", 0.299, 0.7498, 0.8903], ["Zn", 0.1577, 0.7068, 0.8262], ["O", 0.6218, 0.982, 0.7553], ["Mg", 0.4973, 0.6343, 0.8925], ["Zn", 0.8598, 0.0145, 0.6302], ["O", 0.514, 0.4289, 0.8173], ["Zn", 0.4673, 0.5154, 0.7861], ["O", 0.0598, 0.732, 0.7465], ["Zn", 0.8359, 0.4892, 0.9479], ["Zn", 0.2387, 0.0554, 0.7205], ["O", 0.7262, 0.2665, 0.8131], ["O", 0.0155, 0.0019, 0.6116], ["O", 0.3414, 0.8509, 0.6504], ["Mg", 0.4883, 0.7947, 0.7783], ["O", 0.3732, 0.1591, 0.8539], ["O", 0.3692, 0.3594, 0.6536], ["O", 0.3622, 0.603, 0.7983], ["Zn", 0.9835, 0.8659, 0.7379], ["O", 0.6888, 0.066, 0.6588], ["O", 0.4749, 0.7894, 0.9065], ["Zn", 0.6196, 0.6481, 0.7291], ["Zn", 0.0419, 0.0331, 0.7889], ["O", 0.6567, 0.6456, 0.9094], ["Zn", 0.7583, 0.8311, 0.7817], ["Zn", 0.6839, 0.687, 0.6297], ["O", 0.0615, 0.2179, 0.9133], ["O", 0.1086, 0.8346, 0.8477], ["O", 0.1635, 0.4643, 0.7428], ["O", 0.3081, 0.1595, 0.9597], ["Zn", 0.1912, 0.6988, 0.6251], ["O", 0.3074, 0.7276, 0.8509], ["O", 0.5097, 0.1881, 0.9194], ["O", 0.4916, 0.4839, 0.9613], ["Zn", 0.1889, 0.3466, 0.8868], ["O", 0.7369, 0.0576, 0.9178], ["Zn", 0.7377, 0.4528, 0.6917], ["Zn", 0.6543, 0.1286, 0.7813], ["O", 0.5679, 0.0464, 0.8619], ["O", 0.1101, 0.63, 0.905], ["O", 0.048, 0.9518, 0.7017], ["O", 0.8504, 0.3624, 0.9231], ["Zn", 0.3288, 0.1826, 0.7764], ["Zn", 0.6688, 0.8801, 0.6741], ["Zn", 0.1759, 0.6513, 0.7322], ["Zn", 0.9738, 0.4487, 0.8925], ["O", 0.4513, 0.5626, 0.7081], ["Zn", 0.2255, 0.8618, 0.7706], ["Zn", 0.8172, 0.0057, 0.9473], ["Zn", 0.496, 0.3163, 0.9445], ["O", 0.5263, 0.5139, 0.6096], ["Zn", 0.8948, 0.13, 0.8901], ["Zn", 0.2142, 0.8318, 0.6815], ["Zn", 0.3265, 0.4969, 0.9459], ["Zn", 0.6213, 0.9465, 0.888], ["Zn", 0.4031, 0.2462, 0.6834], ["O", 0.3353, 0.6631, 0.6089], ["Zn", 0.6971, 0.8657, 0.8377], ["O", 0.335, 0.7811, 0.7546], ["O", 0.2499, 0.2301, 0.7076], ["O", 0.0164, 0.5282, 0.611], ["O", 0.8564, 0.2558, 0.7641], ["Zn", 0.1588, 0.6648, 0.9438], ["O", 0.6721, 0.3318, 0.6115], ["O", 0.6752, 0.8502, 0.6107], ["O", 0.984, 0.9977, 0.9616], ["O", 0.903, 0.3847, 0.6565], ["O", 0.5611, 0.354, 0.7087], ["Zn", 0.1771, 0.197, 0.6305], ["O", 0.3006, 0.925, 0.902], ["Zn", 0.1137, 0.8454, 0.8877], ["Zn", 0.8797, 0.4073, 0.7891], ["O", 0.5021, 0.9994, 0.9606], ["Mg", 0.9959, 0.8362, 0.9461], ["O", 0.0155, 0.172, 0.6553], ["O", 0.1586, 0.3384, 0.9631], ["O", 0.6034, 0.9109, 0.8101], ["O", 0.9075, 0.9709, 0.7589], ["O", 0.3242, 0.4948, 0.908], ["O", 0.8417, 0.6715, 0.6108], ["O", 0.5098, 0.0057, 0.6085], ["Zn", 0.8192, 0.0769, 0.7441], ["Zn", 0.5007, 0.8348, 0.9446], ["Zn", 0.3503, 0.5845, 0.8383], ["O", 0.3266, 0.1697, 0.6103], ["Zn", 0.8982, 0.7815, 0.6832], ["O", 0.8494, 0.1768, 0.6097], ["Zn", 0.6629, 0.6553, 0.9467], ["Zn", 0.4687, 0.9299, 0.73], ["Zn", 0.5713, 0.3422, 0.7468], ["Zn", 0.8287, 0.5013, 0.6304], ["Zn", 0.3484, 0.0102, 0.9392], ["O", 0.3023, 0.8915, 0.8074], ["Zn", 0.4443, 0.1052, 0.8837], ["O", 0.9834, 0.8625, 0.9083], ["O", 0.9202, 0.179, 0.7105], ["O", 0.1833, 0.009, 0.759], ["Zn", 0.007, 0.3491, 0.6264], ["O", 0.0117, 0.5087, 0.9647], ["O", 0.9118, 0.2913, 0.8695], ["Zn", 0.963, 0.3522, 0.7317], ["O", 0.8971, 0.4711, 0.7123], ["O", 0.2015, 0.6481, 0.6932], ["Zn", 0.6097, 0.3411, 0.8021], ["O", 0.4942, 0.6741, 0.6544], ["O", 0.6625, 0.3333, 0.9639], ["Zn", 0.4984, 0.0172, 0.6753], ["O", 0.5094, 0.1895, 0.774], ["O", 0.0574, 0.5568, 0.8008], ["Mg", 0.3525, 0.0144, 0.6269], ["O", 0.7907, 0.9417, 0.8717], ["O", 0.8036, 0.8462, 0.6582], ["Zn", 0.3273, 0.2868, 0.8374], ["O", 0.5955, 0.6939, 0.7659], ["O", 0.1668, 0.8366, 0.9601], ["O", 0.8359, 0.6595, 0.9616], ["Zn", 0.0573, 0.131, 0.6923], ["Zn", 0.5222, 0.5202, 0.6742], ["Zn", 0.8109, 0.7793, 0.8887], ["O", 0.3491, 0.9773, 0.7066], ["O", 0.0289, 0.7356, 0.6623], ["O", 0.2544, 0.3945, 0.8511], ["O", 0.8035, 0.6907, 0.7192], ["Zn", 0.3881, 0.6801, 0.6872], ["O", 0.5458, 0.6753, 0.8528], ["Zn", 0.9873, 0.3291, 0.9449], ["O", 0.7427, 0.4637, 0.7702], ["Zn", 0.8709, 0.5802, 0.743], ["Zn", 0.009, 0.8303, 0.6269], ["Mg", 0.742, 0.2088, 0.8488], ["O", 0.402, 0.3691, 0.7593], ["O", 0.6979, 0.5281, 0.6597], ["O", 0.8043, 0.6489, 0.8585], ["Zn", 0.1885, 0.5311, 0.7802], ["O", 0.2086, 0.1387, 0.8088], ["O", 0.1775, 0.3567, 0.6108], ["Zn", 0.2585, 0.0103, 0.83], ["Zn", 0.5013, 0.3296, 0.6288], ["Mg", 0.6779, 0.1834, 0.9382], ["O", 0.4632, 0.1554, 0.6568], ["Zn", 0.3624, 0.5107, 0.6276], ["Zn", 0.3012, 0.4006, 0.7291], ["O", 0.8751, 0.891, 0.8129], ["O", 0.3289, 0.6676, 0.9613], ["Zn", 0.0143, 0.5475, 0.6785], ["O", 0.1794, 0.855, 0.6086], ["Zn", 0.4548, 0.9059, 0.833], ["Zn", 0.4953, 0.8297, 0.6269], ["O", 0.8311, 0.1736, 0.965], ["Zn", 0.6294, 0.5636, 0.8433], ["Zn", 0.144, 0.1693, 0.944]]}, "structure_after_r2scan": {"lattice_angstrom": [[9.567, 5.524, 0.0], [-9.567, 5.524, 0.0], [0.0, 0.0, 49.02]], "sites_fractional": [["Ga", 0.0033, 0.5059, 0.5729], ["Ga", 0.1694, 0.8377, 0.5711], ["Ga", 0.0032, 0.0002, 0.5736], ["Ga", 0.1695, 0.3373, 0.5727], ["Ga", 0.3353, 0.666, 0.5712], ["Ga", 0.3328, 0.1685, 0.5729], ["Ga", 0.506, 0.5026, 0.5723], ["Ga", 0.6693, 0.8367, 0.573], ["Ga", 0.5024, 0.0006, 0.571], ["Ga", 0.6677, 0.3321, 0.5729], ["Ga", 0.8344, 0.6673, 0.5727], ["Ga", 0.8373, 0.1679, 0.5719], ["N", 0.1693, 0.6697, 0.559], ["N", 0.3362, 0.004, 0.5588], ["N", 0.1664, 0.1687, 0.5598], ["N", 0.3372, 0.5, 0.5591], ["N", 0.5022, 0.8334, 0.5589], ["N", 0.5021, 0.3334, 0.5596], ["N", 0.6705, 0.6706, 0.5594], ["N", 0.8375, 0.0013, 0.5596], ["N", 0.6704, 0.1682, 0.5591], ["N", 0.8339, 0.5002, 0.5599], ["N", 0.0005, 0.834, 0.5593], ["N", 0.0032, 0.3384, 0.5597], ["Ga", 0.1668, 0.6669, 0.5193], ["Ga", 0.3338, 0.0009, 0.5193], ["Ga", 0.1664, 0.1668, 0.5198], ["Ga", 0.3339, 0.4996, 0.5194], ["Ga", 0.5006, 0.8333, 0.5193], ["Ga", 0.5002, 0.3331, 0.5198], ["Ga", 0.6673, 0.6675, 0.5197], ["Ga", 0.834, 0.9999, 0.5198], ["Ga", 0.6674, 0.1673, 0.5194], ["Ga", 0.8333, 0.5, 0.5198], ["Ga", 0.9996, 0.8335, 0.5195], ["Ga", 0.0006, 0.3342, 0.5197], ["N", 0.0, 0.5, 0.5063], ["N", 0.1667, 0.8333, 0.5063], ["N", 0.0, 0.0, 0.5063], ["N", 0.1667, 0.3333, 0.5063], ["N", 0.3333, 0.6667, 0.5063], ["N", 0.3333, 0.1667, 0.5063], ["N", 0.5, 0.5, 0.5063], ["N", 0.6667, 0.8333, 0.5063], ["N", 0.5, 0.0, 0.5063], ["N", 0.6667, 0.3333, 0.5063], ["N", 0.8333, 0.6667, 0.5063], ["N", 0.8333, 0.1667, 0.5063], ["Ga", 0.0, 0.5, 0.4664], ["Ga", 0.1667, 0.8333, 0.4664], ["Ga", 0.0, 0.0, 0.4664], ["Ga", 0.1667, 0.3333, 0.4664], ["Ga", 0.3333, 0.6667, 0.4664], ["Ga", 0.3333, 0.1667, 0.4664], ["Ga", 0.5, 0.5, 0.4664], ["Ga", 0.6667, 0.8333, 0.4664], ["Ga", 0.5, 0.0, 0.4664], ["Ga", 0.6667, 0.3333, 0.4664], ["Ga", 0.8333, 0.6667, 0.4664], ["Ga", 0.8333, 0.1667, 0.4664], ["N", 0.1667, 0.6667, 0.4533], ["N", 0.3333, 1.0, 0.4533], ["N", 0.1667, 0.1667, 0.4533], ["N", 0.3333, 0.5, 0.4533], ["N", 0.5, 0.8333, 0.4533], ["N", 0.5, 0.3333, 0.4533], ["N", 0.6667, 0.6667, 0.4533], ["N", 0.8333, 1.0, 0.4533], ["N", 0.6667, 0.1667, 0.4533], ["N", 0.8333, 0.5, 0.4533], ["N", 0.0, 0.8333, 0.4533], ["N", 1.0, 0.3333, 0.4533], ["Ga", 0.1667, 0.6667, 0.4134], ["Ga", 0.3333, 1.0, 0.4134], ["Ga", 0.1667, 0.1667, 0.4134], ["Ga", 0.3333, 0.5, 0.4134], ["Ga", 0.5, 0.8333, 0.4134], ["Ga", 0.5, 0.3333, 0.4134], ["Ga", 0.6667, 0.6667, 0.4134], ["Ga", 0.8333, 1.0, 0.4134], ["Ga", 0.6667, 0.1667, 0.4134], ["Ga", 0.8333, 0.5, 0.4134], ["Ga", 0.0, 0.8333, 0.4134], ["Ga", 1.0, 0.3333, 0.4134], ["N", 0.0, 0.5, 0.4004], ["N", 0.1667, 0.8333, 0.4004], ["N", 0.0, 0.0, 0.4004], ["N", 0.1667, 0.3333, 0.4004], ["N", 0.3333, 0.6667, 0.4004], ["N", 0.3333, 0.1667, 0.4004], ["N", 0.5, 0.5, 0.4004], ["N", 0.6667, 0.8333, 0.4004], ["N", 0.5, 0.0, 0.4004], ["N", 0.6667, 0.3333, 0.4004], ["N", 0.8333, 0.6667, 0.4004], ["N", 0.8333, 0.1667, 0.4004], ["Ga", 0.0, 0.5, 0.3604], ["Ga", 0.1667, 0.8333, 0.3604], ["Ga", 0.0, 0.0, 0.3604], ["Ga", 0.1667, 0.3333, 0.3604], ["Ga", 0.3333, 0.6667, 0.3604], ["Ga", 0.3333, 0.1667, 0.3604], ["Ga", 0.5, 0.5, 0.3604], ["Ga", 0.6667, 0.8333, 0.3604], ["Ga", 0.5, 0.0, 0.3604], ["Ga", 0.6667, 0.3333, 0.3604], ["Ga", 0.8333, 0.6667, 0.3604], ["Ga", 0.8333, 0.1667, 0.3604], ["N", 0.1667, 0.6667, 0.3474], ["N", 0.3333, 1.0, 0.3474], ["N", 0.1667, 0.1667, 0.3474], ["N", 0.3333, 0.5, 0.3474], ["N", 0.5, 0.8333, 0.3474], ["N", 0.5, 0.3333, 0.3474], ["N", 0.6667, 0.6667, 0.3474], ["N", 0.8333, 1.0, 0.3474], ["N", 0.6667, 0.1667, 0.3474], ["N", 0.8333, 0.5, 0.3474], ["N", 0.0, 0.8333, 0.3474], ["N", 1.0, 0.3333, 0.3474], ["H", 0.3333, 1.0, 0.3266], ["H", 0.1667, 0.1667, 0.3266], ["H", 0.3333, 0.5, 0.3266], ["H", 0.5, 0.8333, 0.3266], ["H", 0.6667, 0.6667, 0.3266], ["H", 0.6667, 0.1667, 0.3266], ["H", 0.8333, 0.5, 0.3266], ["H", 0.0, 0.8333, 0.3266], ["H", 1.0, 0.3333, 0.3266], ["Ga", 0.0009, 0.5002, 0.0015], ["Ga", 0.1679, 0.8333, 0.9985], ["Ga", 0.9951, 0.9992, 1.0], ["Ga", 0.1626, 0.3332, 0.0009], ["Ga", 0.331, 0.6655, 0.9995], ["Ga", 0.3267, 0.1635, 0.9982], ["Ga", 0.4971, 0.4941, 0.0003], ["Ga", 0.6637, 0.8299, 0.0007], ["Ga", 0.4996, 0.9995, 0.9984], ["Ga", 0.6627, 0.3297, 0.0006], ["Ga", 0.833, 0.6627, 0.0004], ["Ga", 0.8308, 0.1677, 0.0017], ["N", 0.1678, 0.6692, 0.0132], ["N", 0.3324, 0.0002, 0.0118], ["N", 0.1628, 0.1649, 0.0127], ["N", 0.3326, 0.4999, 0.0129], ["N", 0.4976, 0.832, 0.0126], ["N", 0.4937, 0.3273, 0.013], ["N", 0.6653, 0.6629, 0.0128], ["N", 0.8297, 0.9976, 0.0134], ["N", 0.6621, 0.1637, 0.0136], ["N", 0.8314, 0.4972, 0.0136], ["N", 1.0, 0.8331, 0.0121], ["N", 0.9985, 0.3333, 0.0144], ["Ga", 0.1674, 0.6677, 0.0529], ["Ga", 0.3335, 0.0003, 0.052], ["Ga", 0.1666, 0.1664, 0.0527], ["Ga", 0.3334, 0.5004, 0.0528], ["Ga", 0.4995, 0.8336, 0.0526], ["Ga", 0.4987, 0.332, 0.0527], ["Ga", 0.6666, 0.6661, 0.0528], ["Ga", 0.8331, 0.9997, 0.0531], ["Ga", 0.6655, 0.1659, 0.053], ["Ga", 0.8329, 0.4995, 0.0531], ["Ga", 0.0005, 0.8334, 0.0524], ["Ga", 1.0, 0.3334, 0.0536], ["N", 0.0, 0.5, 0.066], ["N", 0.1667, 0.8333, 0.066], ["N", 0.0, 0.0, 0.066], ["N", 0.1667, 0.3333, 0.066], ["N", 0.3333, 0.6667, 0.066], ["N", 0.3333, 0.1667, 0.066], ["N", 0.5, 0.5, 0.066], ["N", 0.6667, 0.8333, 0.066], ["N", 0.5, 0.0, 0.066], ["N", 0.6667, 0.3333, 0.066], ["N", 0.8333, 0.6667, 0.066], ["N", 0.8333, 0.1667, 0.066], ["Ga", 0.0, 0.5, 0.106], ["Ga", 0.1667, 0.8333, 0.106], ["Ga", 0.0, 0.0, 0.106], ["Ga", 0.1667, 0.3333, 0.106], ["Ga", 0.3333, 0.6667, 0.106], ["Ga", 0.3333, 0.1667, 0.106], ["Ga", 0.5, 0.5, 0.106], ["Ga", 0.6667, 0.8333, 0.106], ["Ga", 0.5, 0.0, 0.106], ["Ga", 0.6667, 0.3333, 0.106], ["Ga", 0.8333, 0.6667, 0.106], ["Ga", 0.8333, 0.1667, 0.106], ["N", 0.1667, 0.6667, 0.119], ["N", 0.3333, 1.0, 0.119], ["N", 0.1667, 0.1667, 0.119], ["N", 0.3333, 0.5, 0.119], ["N", 0.5, 0.8333, 0.119], ["N", 0.5, 0.3333, 0.119], ["N", 0.6667, 0.6667, 0.119], ["N", 0.8333, 1.0, 0.119], ["N", 0.6667, 0.1667, 0.119], ["N", 0.8333, 0.5, 0.119], ["N", 0.0, 0.8333, 0.119], ["N", 1.0, 0.3333, 0.119], ["Ga", 0.1667, 0.6667, 0.1589], ["Ga", 0.3333, 1.0, 0.1589], ["Ga", 0.1667, 0.1667, 0.1589], ["Ga", 0.3333, 0.5, 0.1589], ["Ga", 0.5, 0.8333, 0.1589], ["Ga", 0.5, 0.3333, 0.1589], ["Ga", 0.6667, 0.6667, 0.1589], ["Ga", 0.8333, 1.0, 0.1589], ["Ga", 0.6667, 0.1667, 0.1589], ["Ga", 0.8333, 0.5, 0.1589], ["Ga", 0.0, 0.8333, 0.1589], ["Ga", 1.0, 0.3333, 0.1589], ["N", 0.0, 0.5, 0.172], ["N", 0.1667, 0.8333, 0.172], ["N", 0.0, 0.0, 0.172], ["N", 0.1667, 0.3333, 0.172], ["N", 0.3333, 0.6667, 0.172], ["N", 0.3333, 0.1667, 0.172], ["N", 0.5, 0.5, 0.172], ["N", 0.6667, 0.8333, 0.172], ["N", 0.5, 0.0, 0.172], ["N", 0.6667, 0.3333, 0.172], ["N", 0.8333, 0.6667, 0.172], ["N", 0.8333, 0.1667, 0.172], ["Ga", 0.0, 0.5, 0.2119], ["Ga", 0.1667, 0.8333, 0.2119], ["Ga", 0.0, 0.0, 0.2119], ["Ga", 0.1667, 0.3333, 0.2119], ["Ga", 0.3333, 0.6667, 0.2119], ["Ga", 0.3333, 0.1667, 0.2119], ["Ga", 0.5, 0.5, 0.2119], ["Ga", 0.6667, 0.8333, 0.2119], ["Ga", 0.5, 0.0, 0.2119], ["Ga", 0.6667, 0.3333, 0.2119], ["Ga", 0.8333, 0.6667, 0.2119], ["Ga", 0.8333, 0.1667, 0.2119], ["N", 0.1667, 0.6667, 0.225], ["N", 0.3333, 1.0, 0.225], ["N", 0.1667, 0.1667, 0.225], ["N", 0.3333, 0.5, 0.225], ["N", 0.5, 0.8333, 0.225], ["N", 0.5, 0.3333, 0.225], ["N", 0.6667, 0.6667, 0.225], ["N", 0.8333, 1.0, 0.225], ["N", 0.6667, 0.1667, 0.225], ["N", 0.8333, 0.5, 0.225], ["N", 0.0, 0.8333, 0.225], ["N", 1.0, 0.3333, 0.225], ["H", 0.3333, 1.0, 0.2458], ["H", 0.1667, 0.1667, 0.2458], ["H", 0.3333, 0.5, 0.2458], ["H", 0.5, 0.8333, 0.2458], ["H", 0.6667, 0.6667, 0.2458], ["H", 0.6667, 0.1667, 0.2458], ["H", 0.8333, 0.5, 0.2458], ["H", 0.0, 0.8333, 0.2458], ["H", 1.0, 0.3333, 0.2458], ["Zn", 0.9317, 0.7715, 0.836], ["O", 0.5226, 0.8601, 0.6976], ["Zn", 0.6709, 0.1555, 0.6261], ["Zn", 0.8569, 0.1963, 0.6747], ["O", 0.6612, 0.8211, 0.9625], ["Mg", 0.3036, 0.7399, 0.8896], ["Zn", 0.159, 0.6878, 0.826], ["O", 0.6109, 0.9656, 0.7561], ["Mg", 0.4995, 0.6067, 0.894], ["Zn", 0.8548, 0.005, 0.6305], ["O", 0.5067, 0.4136, 0.8177], ["Zn", 0.4635, 0.502, 0.7864], ["O", 0.0483, 0.7145, 0.7465], ["Zn", 0.8326, 0.4864, 0.9473], ["Zn", 0.226, 0.0377, 0.7214], ["O", 0.7156, 0.2491, 0.8126], ["O", 0.0104, 0.994, 0.6118], ["O", 0.3341, 0.8421, 0.6504], ["Mg", 0.4722, 0.7728, 0.7788], ["O", 0.3812, 0.1451, 0.8523], ["O", 0.3599, 0.3482, 0.6537], ["O", 0.3501, 0.5819, 0.7987], ["Zn", 0.9684, 0.8495, 0.7392], ["O", 0.6798, 0.0525, 0.6587], ["O", 0.4702, 0.7607, 0.9071], ["Zn", 0.6115, 0.6378, 0.7302], ["Zn", 0.0297, 0.0086, 0.7907], ["O", 0.6644, 0.6277, 0.9105], ["Zn", 0.7372, 0.8332, 0.7847], ["Zn", 0.6765, 0.6786, 0.6296], ["O", 0.0514, 0.2118, 0.9142], ["O", 0.1106, 0.815, 0.8478], ["O", 0.1519, 0.4459, 0.7422], ["O", 0.3069, 0.1577, 0.9596], ["Zn", 0.1855, 0.6911, 0.6254], ["O", 0.3089, 0.7099, 0.8507], ["O", 0.5052, 0.1817, 0.9188], ["O", 0.4943, 0.4831, 0.9622], ["Zn", 0.1901, 0.3311, 0.8882], ["O", 0.7249, 0.045, 0.9181], ["Zn", 0.7248, 0.4312, 0.6913], ["Zn", 0.6457, 0.1233, 0.7787], ["O", 0.5639, 0.0228, 0.8618], ["O", 0.114, 0.6171, 0.9041], ["O", 0.0358, 0.9373, 0.7029], ["O", 0.8472, 0.3588, 0.9227], ["Zn", 0.3149, 0.1662, 0.7767], ["Zn", 0.66, 0.8671, 0.674], ["Zn", 0.1637, 0.633, 0.7321], ["Zn", 0.969, 0.4359, 0.8917], ["O", 0.4445, 0.5489, 0.7083], ["Zn", 0.2157, 0.8428, 0.7706], ["Zn", 0.8162, 0.0033, 0.9472], ["Zn", 0.4924, 0.3159, 0.943], ["O", 0.5207, 0.507, 0.6097], ["Zn", 0.8857, 0.118, 0.8905], ["Zn", 0.2075, 0.8184, 0.6817], ["Zn", 0.3283, 0.4939, 0.9465], ["Zn", 0.6158, 0.9229, 0.8885], ["Zn", 0.3907, 0.2313, 0.6837], ["O", 0.3309, 0.6573, 0.609], ["Zn", 0.6966, 0.8398, 0.84], ["O", 0.3239, 0.7611, 0.7542], ["O", 0.239, 0.2133, 0.708], ["O", 0.0111, 0.5218, 0.6111], ["O", 0.8466, 0.2421, 0.7637], ["Zn", 0.1574, 0.6615, 0.9433], ["O", 0.6675, 0.3233, 0.6114], ["O", 0.6702, 0.8441, 0.6109], ["O", 0.9833, 0.9952, 0.9615], ["O", 0.8954, 0.3722, 0.6564], ["O", 0.5503, 0.3347, 0.7086], ["Zn", 0.1752, 0.1925, 0.6314], ["O", 0.303, 0.9108, 0.9024], ["Zn", 0.1132, 0.8207, 0.888], ["Zn", 0.8711, 0.3936, 0.7894], ["O", 0.501, 0.9946, 0.9605], ["Mg", 0.997, 0.8344, 0.9461], ["O", 0.0081, 0.1587, 0.6556], ["O", 0.1566, 0.3373, 0.9633], ["O", 0.6034, 0.8763, 0.8104], ["O", 0.8948, 0.9553, 0.7606], ["O", 0.3442, 0.4464, 0.9107], ["O", 0.8354, 0.6638, 0.6109], ["O", 0.504, 0.999, 0.6085], ["Zn", 0.8106, 0.061, 0.7447], ["Zn", 0.501, 0.8311, 0.9442], ["Zn", 0.351, 0.5654, 0.8387], ["O", 0.3245, 0.1645, 0.6105], ["Zn", 0.8905, 0.7688, 0.684], ["O", 0.8445, 0.1692, 0.6097], ["Zn", 0.6639, 0.6535, 0.9475], ["Zn", 0.4587, 0.9135, 0.7304], ["Zn", 0.5591, 0.3289, 0.7468], ["Zn", 0.8226, 0.4924, 0.6303], ["Zn", 0.3477, 0.0068, 0.939], ["O", 0.3045, 0.8725, 0.8068], ["Zn", 0.4427, 0.0909, 0.8836], ["O", 0.9882, 0.8496, 0.908], ["O", 0.9069, 0.1613, 0.7105], ["O", 0.1712, 0.9892, 0.7599], ["Zn", 0.0011, 0.3419, 0.6263], ["O", 0.0097, 0.5064, 0.9642], ["O", 0.899, 0.2753, 0.8693], ["Zn", 0.9514, 0.3362, 0.7311], ["O", 0.8859, 0.4549, 0.7118], ["O", 0.1925, 0.6337, 0.6929], ["Zn", 0.5969, 0.3225, 0.8022], ["O", 0.4871, 0.6631, 0.6547], ["O", 0.6588, 0.3301, 0.9633], ["Zn", 0.4909, 0.0062, 0.6759], ["O", 0.4966, 0.1741, 0.7735], ["O", 0.0504, 0.5393, 0.8008], ["Mg", 0.347, 0.007, 0.6272], ["O", 0.7884, 0.9247, 0.8736], ["O", 0.7945, 0.8307, 0.6585], ["Zn", 0.32, 0.2667, 0.8382], ["O", 0.5861, 0.6798, 0.7665], ["O", 0.1675, 0.8342, 0.96], ["O", 0.8385, 0.6587, 0.962], ["Zn", 0.0463, 0.1155, 0.6929], ["Zn", 0.5148, 0.5089, 0.6745], ["Zn", 0.814, 0.7628, 0.8891], ["O", 0.3399, 0.9635, 0.707], ["O", 0.0204, 0.7236, 0.6625], ["O", 0.248, 0.3758, 0.8522], ["O", 0.7927, 0.6758, 0.7192], ["Zn", 0.3801, 0.6657, 0.688], ["O", 0.5435, 0.6505, 0.8545], ["Zn", 0.9847, 0.3263, 0.9445], ["O", 0.7322, 0.446, 0.77], ["Zn", 0.8589, 0.5636, 0.7428], ["Zn", 0.0028, 0.8214, 0.6273], ["Mg", 0.7316, 0.1894, 0.8482], ["O", 0.3904, 0.3529, 0.7597], ["O", 0.6821, 0.5032, 0.6588], ["O", 0.8048, 0.6297, 0.859], ["Zn", 0.1782, 0.509, 0.7798], ["O", 0.2002, 0.1167, 0.8099], ["O", 0.1719, 0.3499, 0.611], ["Zn", 0.2596, 0.9913, 0.8297], ["Zn", 0.4997, 0.3233, 0.63], ["Mg", 0.6741, 0.1794, 0.9377], ["O", 0.4552, 0.1439, 0.6573], ["Zn", 0.3567, 0.5034, 0.6277], ["Zn", 0.2924, 0.3855, 0.7293], ["O", 0.8685, 0.8665, 0.8141], ["O", 0.3278, 0.6625, 0.961], ["Zn", 0.0046, 0.5354, 0.6786], ["O", 0.1738, 0.848, 0.6088], ["Zn", 0.4568, 0.886, 0.8325], ["Zn", 0.4893, 0.8232, 0.6271], ["O", 0.8296, 0.171, 0.9647], ["Zn", 0.629, 0.5416, 0.844], ["Zn", 0.1442, 0.1703, 0.9443]]}, "definitions": "The barrier for holes is the channel's valence edge less the insulator's, and that for electrons is the insulator's conduction edge less the channel's. By our own rule, the glass's valence edge passes over one filled level for every 20 anions, which in oxides usually puts it 0.2 to 0.7 eV under the highest, and with nitrogen can put it further. Its conduction edge passes over up to as many empty levels that are spread over fewer than ten atoms.", "run_times": ["r²SCAN and HSE06 on the channel's crystal (4 atoms): 11 s on 16 vCPUs (Intel Xeon).", "melt, quench and vibrations of the glass with PET-MAD, 6 runs (140 atoms): 2,231 to 3,985 s each on 4 vCPUs (AMD EPYC).", "r²SCAN relaxation of the glass in the DFT code, 6 runs (140 atoms): 378 to 1,699 s each on 16 vCPUs (Intel Xeon).", "levels of the glass in the DFT code, once with HSE06 and twice with dielectric-dependent PBE0, 6 runs (140 atoms): 658 to 1,449 s each on 16 vCPUs (Intel Xeon).", "melt and quench of the insulator on the channel with PET-MAD, 10 runs (323 atoms): 1,175 to 2,957 s each on 16 vCPUs (AMD EPYC, Intel Xeon).", "r²SCAN relaxation of the stack in the DFT code, 10 runs (413 atoms): 501 to 1,701 s each on 16 vCPUs (Intel Xeon)."]}